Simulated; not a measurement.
{"material": "amorphous La₄₂Ta₃₁Ge₂₇ oxide", "family": "optical oxide films and glasses", "design": {"base": "La", "second": "Ge", "second_percent": 27, "third": "Ta", "third_percent": 31, "fourth": null, "fourth_percent": 0}, "nominal_atomic_percent": {"Ge": 9.17, "La": 14.26, "O": 66.04, "Ta": 10.53}, "method": "One cell of this glass, which learned potentials quenched from the melt and DFT then relaxed. One cell's values scatter about the glass's. Springs kept the hot anions from pairing. So fast a quench leaves more disorder than a real glass has, and the composition may really crystallise or unmix. VASP then calculated the cells in r²SCAN+rVV10 at one k-point, without spin. A cell counts as relaxed if no force is over 0.15 eV/Å. A learned potential proposes how the ions follow a strain or a field, and directions in which it slides are pinned. That can leave one cell's modulus a fifth too high. The moduli are Voigt's averages, an upper bound. Neighbours are counted within 1.32 times the cation's usual distance to its three nearest anions, and their means are over the cations. The mean bond length averages each kind of bond's median. The formation energy is from the elements' crystals and molecules, whose runs had their own cutoff and k-meshes, with no correction. The electrons' responses are plain r²SCAN's. The spectrum is of independent electrons on a finer mesh, with the empty bands raised by HSE06's shift. Tauc's line is fitted where α is 30,000 to 200,000 per cm, and no gap is given where it ends well below the cells' lowest transitions. The index is at 633 nm, from ε∞ in a finite field, with that spectrum's dispersion.", "check_against_measurements": {"summary": "Against measurements on dense films and bulk glasses of oxides and oxynitrides, this method's mean error, and its root-mean-square error in a change, were: density 1% low and 5% (45 cases); Young's modulus 18% low and 21% (29 cases); index 1% high and 3% (34 cases); dielectric constant κ 3% low and 37% (76 cases); Tauc gap 13% low and 23% (31 cases, and 1 with no value). Over amorphous materials of all sorts, they were 1% high and 2% for 50 bond lengths, and 1% high and 13% for 53 coordination numbers. No formation energy or thermal conductivity was compared.", "properties": {"density": {"bar": "met", "least_change_taken_as_resolved": "12%"}, "Young's modulus": {"bar": "missed, with an error in a change of 21% (23% among films), against a bar of 11% and 64% for predicting no change", "least_change_taken_as_resolved": "26%"}, "refractive index": {"bar": "missed, with an error in a change of 4.1% among films, against a bar of 3.5% and 19% for predicting no change", "least_change_taken_as_resolved": "7%"}, "dielectric constant κ": {"bar": "missed, with an error in a change of 37% (45% among films), against a bar of 15% and 90% for predicting no change", "least_change_taken_as_resolved": "57%"}, "Tauc gap": {"bar": "missed, with an error in a change of 23%, against a bar of 9% and 39% for predicting no change", "least_change_taken_as_resolved": "26%"}, "mean bond length": {"bar": "missed, with an error in a change of 2.7% among films, against a bar of 2% and 22% for predicting no change", "least_change_taken_as_resolved": "4%"}, "mean coordination number": {"bar": "missed, with an error in a change of 13% (15% among films), against a bar of 10% and 69% for predicting no change", "least_change_taken_as_resolved": "17%"}}}, "known_limit": "In the comparison with measurements, five of nine films with much La or Zr had a calculated κ of 1.6 to 1.8 times the measured one, though two of LaLuO₃ had a third too little. So a rise in κ that comes from adding either may not be real.", "atoms_in_the_cell": {"Ge": 9, "La": 14, "O": 64, "Ta": 10}, "density_g_per_cm3": 6.337, "youngs_modulus_gpa": 72.357, "mean_coordination": 6.061, "mean_bond_length_angstrom": 2.228, "formation_energy_ev_per_atom": -3.014, "bulk_modulus_gpa": 58.776, "shear_modulus_gpa": 27.941, "failures": [], "structure_from_the_learned_potential": {"cubic_cell_side_angstrom": 11.309, "positions_angstrom": {"Ge": [[2.151, 2.408, 8.763], [1.293, 5.491, 9.474], [0.553, 0.134, 7.346], [7.624, 11.255, 2.92], [0.771, 0.218, 2.187], [8.374, 6.18, 8.421], [2.919, 6.715, 0.379], [10.022, 10.051, 4.244], [3.03, 1.665, 3.47]], "La": [[6.52, 2.502, 4.831], [10.681, 7.684, 6.723], [1.426, 4.024, 1.794], [0.185, 7.383, 2.783], [4.581, 9.683, 2.998], [2.385, 4.362, 5.839], [4.373, 7.919, 7.467], [5.139, 4.225, 9.362], [6.977, 3.27, 1.328], [6.447, 7.01, 0.807], [10.493, 2.348, 4.025], [4.117, 0.394, 7.053], [7.739, 9.716, 9.258], [0.901, 9.375, 10.075]], "O": [[6.384, 4.892, 11.008], [5.646, 10.834, 9.549], [8.375, 10.974, 7.453], [0.354, 1.877, 1.889], [4.949, 6.686, 5.287], [11.2, 0.028, 3.738], [10.8, 8.035, 0.576], [8.28, 6.137, 2.286], [8.031, 8.614, 0.15], [3.393, 2.341, 1.814], [5.434, 8.074, 9.762], [0.215, 4.787, 10.741], [1.349, 4.085, 8.377], [4.174, 5.946, 1.262], [2.134, 2.757, 10.681], [0.149, 9.065, 4.873], [3.93, 9.656, 5.607], [2.899, 5.658, 10.19], [2.722, 5.432, 3.599], [8.578, 11.093, 1.488], [4.706, 4.226, 4.979], [0.688, 6.973, 8.87], [0.023, 9.857, 7.823], [1.795, 11.049, 6.138], [9.773, 9.113, 2.781], [10.738, 4.72, 3.004], [2.863, 8.367, 11.172], [8.865, 7.811, 8.227], [11.257, 3.946, 5.831], [1.266, 0.83, 8.837], [8.711, 2.83, 6.081], [2.429, 0.08, 2.882], [9.824, 2.891, 9.073], [9.236, 3.341, 0.57], [5.285, 9.398, 0.833], [8.768, 0.263, 4.316], [6.704, 5.99, 7.987], [8.7, 5.681, 10.093], [5.816, 4.644, 2.747], [2.643, 2.356, 7.023], [9.589, 5.175, 7.613], [5.38, 2.313, 11.168], [6.547, 1.29, 2.707], [2.401, 8.61, 3.512], [6.774, 10.027, 3.864], [1.797, 2.773, 4.025], [3.855, 1.932, 9.194], [10.872, 1.449, 6.761], [4.178, 5.479, 7.489], [3.28, 9.625, 8.783], [1.469, 6.291, 1.213], [7.417, 5.231, 5.172], [9.04, 9.277, 5.498], [4.262, 1.285, 4.577], [2.016, 7.74, 6.326], [5.305, 7.505, 2.889], [6.413, 9.17, 7.022], [0.392, 10.372, 1.011], [3.326, 11.191, 11.252], [6.243, 0.541, 6.049], [9.906, 10.184, 10.359], [8.453, 3.406, 3.448], [6.012, 3.501, 7.132], [9.985, 6.589, 4.683]], "Ta": [[7.425, 10.349, 6.029], [4.581, 5.839, 3.48], [8.914, 5.311, 3.756], [9.784, 4.172, 10.411], [4.515, 9.629, 10.387], [2.102, 9.225, 5.25], [10.092, 3.26, 7.11], [5.825, 5.196, 6.298], [3.658, 1.684, 11.259], [9.579, 9.46, 0.746]]}}, "structure_relaxed_by_dft": {"cubic_cell_side_angstrom": 11.249, "positions_angstrom": {"Ge": [[2.088, 2.405, 8.725], [1.262, 5.482, 9.435], [0.516, 0.137, 7.285], [7.587, 11.173, 2.902], [0.793, 0.178, 2.202], [8.288, 6.233, 8.422], [2.933, 6.661, 0.368], [9.977, 9.97, 4.237], [3.025, 1.678, 3.468]], "La": [[6.487, 2.511, 4.801], [10.62, 7.614, 6.699], [1.381, 3.961, 1.723], [0.226, 7.332, 2.763], [4.566, 9.616, 2.991], [2.367, 4.382, 5.808], [4.362, 7.858, 7.459], [5.091, 4.135, 9.27], [6.918, 3.183, 1.295], [6.468, 6.945, 0.757], [10.451, 2.322, 4.046], [4.105, 0.406, 7.022], [7.755, 9.795, 9.217], [0.95, 9.376, 10.005]], "O": [[6.339, 4.802, 10.933], [5.612, 10.819, 9.479], [8.373, 10.986, 7.38], [0.336, 1.819, 1.864], [4.931, 6.657, 5.233], [11.165, 0.008, 3.759], [10.73, 7.933, 0.559], [8.252, 6.109, 2.231], [8.003, 8.587, 0.104], [3.405, 2.343, 1.809], [5.419, 8.02, 9.732], [0.186, 4.765, 10.69], [1.285, 4.072, 8.334], [4.177, 5.86, 1.249], [2.105, 2.75, 10.646], [0.163, 8.98, 4.851], [3.937, 9.583, 5.59], [2.903, 5.628, 10.1], [2.685, 5.434, 3.563], [8.544, 11.041, 1.47], [4.67, 4.22, 4.934], [0.689, 6.985, 8.843], [0.002, 9.79, 7.769], [1.797, 10.964, 6.119], [9.706, 9.04, 2.77], [10.693, 4.677, 2.96], [2.898, 8.327, 11.152], [8.797, 7.854, 8.194], [11.182, 3.998, 5.816], [1.197, 0.831, 8.802], [8.65, 2.835, 6.044], [2.457, 0.075, 2.887], [9.688, 2.905, 9.029], [9.171, 3.366, 0.581], [5.318, 9.421, 0.836], [8.728, 0.252, 4.302], [6.63, 6.014, 7.923], [8.588, 5.761, 10.103], [5.81, 4.568, 2.731], [2.601, 2.358, 6.987], [9.511, 5.202, 7.632], [5.375, 2.202, 11.072], [6.453, 1.227, 2.702], [2.41, 8.548, 3.492], [6.758, 9.932, 3.865], [1.767, 2.766, 4.003], [3.797, 1.916, 9.151], [10.82, 1.475, 6.673], [4.131, 5.443, 7.43], [3.254, 9.573, 8.745], [1.466, 6.238, 1.163], [7.397, 5.208, 5.132], [9.003, 9.199, 5.498], [4.244, 1.317, 4.598], [2.008, 7.627, 6.301], [5.304, 7.45, 2.833], [6.388, 9.151, 7.037], [0.436, 10.207, 1.078], [3.247, 11.09, 11.181], [6.213, 0.545, 6.001], [9.913, 10.191, 10.329], [8.411, 3.363, 3.414], [5.959, 3.475, 7.085], [9.956, 6.542, 4.636]], "Ta": [[7.395, 10.294, 5.992], [4.554, 5.784, 3.416], [8.878, 5.271, 3.706], [9.669, 4.213, 10.355], [4.515, 9.591, 10.348], [2.109, 9.141, 5.245], [10.016, 3.284, 7.094], [5.802, 5.194, 6.249], [3.626, 1.647, 11.203], [9.558, 9.391, 0.748]]}}, "run_times": ["melt and quench on the learned potential PET-MAD-S 1.6 (with VASP's single points, to correct its pressure), 6 runs (97 to 103 atoms): 7,733 to 12,405 s each on 4 vCPUs (AMD EPYC).", "r²SCAN+rVV10 relaxation in VASP, 6 runs (97 to 103 atoms): 674 to 10,250 s each on 16 vCPUs (AMD EPYC, Intel Xeon).", "r²SCAN response to a field in VASP, 4 runs (97 to 103 atoms): 2,422 to 4,759 s each on 16 vCPUs (AMD EPYC, Intel Xeon).", "r²SCAN+rVV10 force constants in VASP, 4 runs (97 to 103 atoms): 1,646 to 2,593 s each on 16 vCPUs (AMD EPYC, Intel Xeon).", "r²SCAN+rVV10 elastic constants in VASP, 6 runs (97 to 103 atoms): 2,486 to 6,959 s each on 16 vCPUs (AMD EPYC, Intel Xeon).", "HSE06 levels in VASP, 4 runs (97 to 103 atoms): 419 to 588 s each on 16 vCPUs (AMD EPYC, Intel Xeon).", "r²SCAN optical spectrum in VASP, 4 runs (97 to 103 atoms): 819 to 1,681 s each on 16 vCPUs (AMD EPYC, Intel Xeon)."]}